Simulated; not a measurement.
{"formula": "BaS2", "space_group": "I4/mcm", "property": "band gap", "method": {"name": "HSE06, without phonons or spin–orbit coupling, but for the values that name the coupling", "program": "dft", "known_error": "In our tests on 150 semiconductors to which it gave 1 to 4 eV, HSE06 missed the measured gap by 0.3 eV on average, and was up to about 1 eV too narrow in ionic ones."}, "notes": ["Coordinates of k are in the reciprocal axes of the conventional cell."], "structure": {"cell": {"a": 6.332, "c": 8.158}, "sites": [["Ba", "4a", 0, 0, 0.25], ["S", "8h", 0.1179, 0.6179, 0]], "relaxed_in": "r²SCAN+rVV10", "starting_structure": "a calculated one from the Alexandria database"}, "values": {"band_gap_eV": 2.37, "gap_type": "indirect", "valence_top_at": "zone-boundary point k = (0, 0, 1)", "conduction_bottom_at": "Γ", "least_direct_gap_eV": 2.7, "least_direct_gap_at": "Γ", "band_gap_with_spin_orbit_eV": 2.37}, "measured": ["Measured on BaS2 (C2/c): band gap 2.72 eV (nanostructure, diffuse reflectance).", "Measured on BaS2 (C2/c): optical gap 2.7 eV (give or take 0.1, taken as an indirect gap, at room temperature, from a Tauc plot of transmittance, on a polycrystalline film)."], "ground_state": {"method": "r²SCAN+rVV10", "program": "dft", "energy_above_hull_meV_per_atom": 25, "band_gap_eV": 1.73, "magnetic_order": "none"}, "notes_on_the_results": {"notes": ["Spin–orbit coupling doesn't change the gap in r²SCAN on this structure, and so is taken not to change HSE06's.", "The remaining notes are on the crystal's structure and ground state.", "Another structure of this formula, a measured one (COD 2106695) in space group C2/c, lies 19 meV per atom below the crystal."]}, "run_times": {"this_property": ["HSE06 single point with band energies (6 atoms, 75 k-points, bands at 4 k-points): 8 s on 16 vCPUs (AMD EPYC).", "r²SCAN single point, 2 runs (6 atoms): 4 s (75 k-points) and 6 s (6×6×6 k-mesh) on 4 vCPUs (AMD EPYC).", "r²SCAN single point with band energies, 2 runs (6 atoms, 75 k-points): 6 s (bands at 19 k-points) and 8 s (bands at 59 k-points) on 4 vCPUs (AMD EPYC).", "r²SCAN+SOC single point with band energies (6 atoms, 75 k-points, with a search for the band edges over many further k-points): 8 s on 16 vCPUs (AMD EPYC).", "Together these used 5.9 vCPU-minutes.", "Of these, the runs added for a study of the band edges with spin–orbit coupling (methods run: r²SCAN, r²SCAN+SOC) used 3.7 vCPU-minutes.", "A calculation may also rest on runs that weren't added for it."]}}